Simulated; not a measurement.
{"material": "amorphous Ca₀.₇Y₀.₃O₀.₈₄N₀.₂₁ on GaN", "family": "amorphous insulators on GaN and silicon carbide", "design": {"channel": "GaN", "host": "Ca", "guest": "Y", "share": 0.3, "nitrogen": 0.2}, "what": "one cell of amorphous Ca₀.₇Y₀.₃O₀.₈₄N₀.₂₁", "formula": "Ca37Y16N12O43", "method": "Quenched from the melt with the learned potential PET-MAD, which also gave the vibrations, and relaxed with its cell in r²SCAN (our DFT code). The gap with vibrations is from one snapshot, so its difference from the gap at rest is noisy. A gap is at Γ. It passes over one filled level for every 20 anions, and up to as many empty ones that are spread over fewer than ten atoms. The optical permittivity is from r²SCAN in VASP.", "check_against_measurements": {"summary": "Barriers for holes were compared with 18 photoemission values from three groups, mostly of simple oxides on GaN. A change of insulator within one group's values was 0.63 eV off, against 1.03 eV for predicting no change, but among the metal oxides alone it was hardly better than predicting no change. Barriers for electrons failed the same check (1.6 eV off, no better than no change), and oxynitrides, the interface's own dipole and the other properties are unchecked.", "properties": {"barrier for holes": {"bar": "missed, with an error in a change of 0.63 eV, where 0.5 was allowed and predicting no change gives 1.03", "least_change_taken_as_resolved": "0.65 eV"}}, "failed": {"barrier for electrons": "an error in a change of 1.63 eV, against a bar of 0.50 and 1.60 for predicting no change"}}, "known_limit": "Against 12 measured cases on GaN and SiC, ten of this method's conduction edges were within about 0.8 eV, as often high as low. MgO's was about 3 eV too low, and that of an oxide of Al and Ti 1.5 eV too high. So a change in the barrier for electrons between insulators was no better than predicting none.", "caveats": ["By our own rule, a cell is partly crystallised if its cations' strongest Bragg peak is over half a perfect crystal's. Glassy ones have 0.15 to 0.4 of it, and some lie between.", "The hybrid's gaps of these glasses can miss those of real films by about 2 eV either way. Silica's is 9.9 eV against a measured 8.9 (Afanas'ev and Stesmans, 2000), and MgO's barriers on GaN are 2.3 eV for holes and 0.1 for electrons, against a measured 1.2 and 2.8 (Supardan and colleagues, 2019)."], "quench_ps": 13.8, "partly_crystallised": false, "gap_ev": {"r2scan": 1.448, "hse06": 2.104, "dielectric_dependent_pbe0": 2.795, "dielectric_dependent_pbe0_with_vibrations": 2.67}, "cations": {"Ca": {"anions_around": 4.973, "median_bond_angstrom": 2.362}, "Y": {"anions_around": 5.125, "median_bond_angstrom": 2.261}}, "largest_force_left_ev_angstrom": 0.039, "structure_from_learned_potential": {"lattice_angstrom": [[12.24, 0.0, 0.0], [0.0, 12.24, 0.0], [0.0, 0.0, 12.24]], "sites_fractional": [["O", 0.124, 0.445, 0.6421], ["O", 0.9739, 0.269, 0.4565], ["O", 0.0965, 0.3344, 0.272], ["Y", 0.8094, 0.9029, 0.6798], ["N", 0.2545, 0.8533, 0.4364], ["O", 0.3039, 0.3693, 0.1479], ["Ca", 0.3297, 0.88, 0.6527], ["Ca", 0.8469, 0.0236, 0.9173], ["Ca", 0.7226, 0.4914, 0.7945], ["O", 0.2672, 0.3141, 0.4139], ["Ca", 0.2831, 0.0429, 0.8571], ["O", 0.5905, 0.2009, 0.1538], ["N", 0.3851, 0.677, 0.6515], ["Ca", 0.7742, 0.1538, 0.1197], ["Ca", 0.3581, 0.8332, 0.0016], ["Y", 0.9765, 0.2105, 0.2775], ["Ca", 0.6003, 0.2819, 0.9629], ["Y", 0.4005, 0.2277, 0.4787], ["N", 0.0694, 0.6738, 0.864], ["O", 0.6587, 0.6539, 0.8446], ["Ca", 0.5246, 0.7872, 0.1688], ["Ca", 0.958, 0.9358, 0.228], ["Ca", 0.3191, 0.4983, 0.6674], ["Y", 0.553, 0.0052, 0.881], ["N", 0.9543, 0.2799, 0.7782], ["N", 0.4593, 0.1556, 0.9257], ["Ca", 0.8529, 0.1219, 0.4914], ["O", 0.4165, 0.8984, 0.831], ["O", 0.0826, 0.0799, 0.2237], ["N", 0.6879, 0.6681, 0.1639], ["Ca", 0.2577, 0.7176, 0.2808], ["O", 0.1767, 0.8644, 0.0057], ["O", 0.0883, 0.7987, 0.2264], ["O", 0.4814, 0.9071, 0.5494], ["Ca", 0.0587, 0.9114, 0.5231], ["O", 0.5483, 0.3091, 0.3974], ["Ca", 0.8991, 0.3313, 0.9535], ["N", 0.6892, 0.0204, 0.7487], ["Y", 0.074, 0.8655, 0.8459], ["Ca", 0.7306, 0.8846, 0.4035], ["N", 0.428, 0.1055, 0.3228], ["O", 0.3062, 0.4169, 0.8313], ["O", 0.4243, 0.3829, 0.5821], ["Ca", 0.6072, 0.3888, 0.5636], ["Ca", 0.2197, 0.7006, 0.531], ["Ca", 0.2142, 0.5683, 0.907], ["Ca", 0.7415, 0.8326, 0.0549], ["O", 0.3619, 0.8595, 0.1984], ["Y", 0.4078, 0.9213, 0.3802], ["O", 0.8305, 0.9798, 0.1016], ["Ca", 0.8115, 0.3761, 0.4103], ["N", 0.4541, 0.5552, 0.2631], ["Ca", 0.6128, 0.5765, 0.0046], ["Ca", 0.9266, 0.3764, 0.6236], ["O", 0.2173, 0.606, 0.0915], ["O", 0.9408, 0.5032, 0.4518], ["Y", 0.5771, 0.0377, 0.6051], ["Y", 0.8395, 0.5798, 0.1178], ["O", 0.4459, 0.148, 0.6313], ["O", 0.8667, 0.5537, 0.7013], ["Y", 0.3847, 0.5356, 0.1029], ["Y", 0.6101, 0.6169, 0.3201], ["Ca", 0.0253, 0.6481, 0.3616], ["Ca", 0.3594, 0.4791, 0.4064], ["Y", 0.0718, 0.7183, 0.0665], ["O", 0.2771, 0.1106, 0.0881], ["O", 0.7279, 0.7903, 0.5595], ["O", 0.5137, 0.4241, 0.0437], ["O", 0.928, 0.0192, 0.6254], ["Ca", 0.4434, 0.2824, 0.7543], ["O", 0.9431, 0.2376, 0.1038], ["Ca", 0.8291, 0.6309, 0.5405], ["Ca", 0.4932, 0.3516, 0.2133], ["O", 0.6176, 0.3439, 0.7698], ["O", 0.4433, 0.6714, 0.9951], ["Y", 0.4585, 0.0773, 0.1173], ["O", 0.7612, 0.1956, 0.9404], ["O", 0.9002, 0.9558, 0.3939], ["O", 0.8801, 0.853, 0.8301], ["Y", 0.128, 0.4496, 0.146], ["Ca", 0.5417, 0.7383, 0.5483], ["O", 0.6852, 0.5315, 0.4612], ["N", 0.1945, 0.5678, 0.3953], ["Ca", 0.2036, 0.9499, 0.1786], ["N", 0.1677, 0.9483, 0.7185], ["Ca", 0.2462, 0.214, 0.2537], ["O", 0.793, 0.212, 0.306], ["O", 0.5593, 0.7864, 0.3592], ["O", 0.1026, 0.4081, 0.974], ["O", 0.0183, 0.7286, 0.5421], ["O", 0.1927, 0.1976, 0.858], ["Ca", 0.8695, 0.6736, 0.8624], ["Ca", 0.0873, 0.1411, 0.0281], ["Ca", 0.4886, 0.7159, 0.813], ["Ca", 0.0396, 0.6104, 0.6835], ["O", 0.7884, 0.4885, 0.9732], ["Ca", 0.3159, 0.281, 0.9797], ["O", 0.001, 0.5709, 0.1843], ["Y", 0.6171, 0.1621, 0.3333], ["O", 0.8925, 0.7236, 0.0404], ["O", 0.7652, 0.2909, 0.5708], ["Y", 0.123, 0.3483, 0.8056], ["Y", 0.1083, 0.4051, 0.4449], ["Ca", 0.0491, 0.1054, 0.7391], ["O", 0.6761, 0.0498, 0.4595], ["Ca", 0.7591, 0.2126, 0.749], ["N", 0.5573, 0.9327, 0.0494], ["O", 0.0212, 0.0311, 0.9063]]}, "structure_after_r2scan": {"lattice_angstrom": [[12.485, -0.203, -0.245], [-0.203, 12.062, 0.008], [-0.245, 0.008, 11.977]], "sites_fractional": [["O", 0.1161, 0.4372, 0.6511], ["O", 0.9655, 0.2688, 0.4633], ["O", 0.0836, 0.3147, 0.2744], ["Y", 0.8219, 0.915, 0.6751], ["N", 0.2626, 0.8499, 0.4381], ["O", 0.2974, 0.3655, 0.1591], ["Ca", 0.3365, 0.8793, 0.6593], ["Ca", 0.8727, 0.0313, 0.9322], ["Ca", 0.733, 0.4912, 0.807], ["O", 0.2576, 0.3061, 0.4252], ["Ca", 0.289, 0.0625, 0.8587], ["O", 0.5819, 0.2094, 0.1627], ["N", 0.3366, 0.6738, 0.6989], ["Ca", 0.7441, 0.1031, 0.127], ["Ca", 0.3794, 0.8546, 0.9954], ["Y", 0.9622, 0.1797, 0.2781], ["Ca", 0.6093, 0.2909, 0.9803], ["Y", 0.3993, 0.2304, 0.4849], ["N", 0.0652, 0.6747, 0.8546], ["O", 0.6665, 0.6592, 0.8565], ["Ca", 0.5279, 0.7896, 0.1669], ["Ca", 0.9646, 0.9319, 0.2059], ["Ca", 0.3067, 0.4826, 0.691], ["Y", 0.5747, 0.0284, 0.8898], ["N", 0.9419, 0.2771, 0.7955], ["N", 0.4623, 0.1633, 0.9232], ["Ca", 0.8463, 0.1281, 0.4958], ["O", 0.4386, 0.9095, 0.8279], ["O", 0.0957, 0.0745, 0.22], ["N", 0.6889, 0.6558, 0.1621], ["Ca", 0.2596, 0.7138, 0.2668], ["O", 0.2006, 0.8405, 0.9864], ["O", 0.0891, 0.7961, 0.2095], ["O", 0.4894, 0.8832, 0.558], ["Ca", 0.0881, 0.919, 0.5342], ["O", 0.5339, 0.3318, 0.3985], ["Ca", 0.8847, 0.3045, 0.9783], ["N", 0.6976, 0.0211, 0.739], ["Y", 0.0847, 0.8728, 0.8411], ["Ca", 0.7378, 0.8986, 0.3777], ["N", 0.4317, 0.1088, 0.3342], ["O", 0.2777, 0.4619, 0.8833], ["O", 0.4236, 0.3834, 0.5997], ["Ca", 0.6053, 0.4017, 0.5684], ["Ca", 0.2219, 0.6928, 0.5284], ["Ca", 0.2472, 0.6536, 0.8731], ["Ca", 0.7381, 0.804, 0.0239], ["O", 0.3705, 0.8718, 0.1961], ["Y", 0.4125, 0.9181, 0.3825], ["O", 0.8263, 0.9437, 0.0882], ["Ca", 0.8219, 0.3716, 0.4054], ["N", 0.4436, 0.564, 0.2458], ["Ca", 0.5989, 0.5676, 0.0062], ["Ca", 0.9229, 0.3754, 0.6326], ["O", 0.2107, 0.6052, 0.0972], ["O", 0.9387, 0.5086, 0.4506], ["Y", 0.58, 0.028, 0.5991], ["Y", 0.8323, 0.562, 0.118], ["O", 0.4583, 0.1418, 0.6306], ["O", 0.8664, 0.5543, 0.6975], ["Y", 0.3654, 0.5359, 0.0748], ["Y", 0.6022, 0.6112, 0.3151], ["Ca", 0.0291, 0.6475, 0.3545], ["Ca", 0.3504, 0.4733, 0.3904], ["Y", 0.0665, 0.6981, 0.054], ["O", 0.2819, 0.1079, 0.0787], ["O", 0.7521, 0.805, 0.542], ["O", 0.4897, 0.4168, 0.0299], ["O", 0.9439, 0.0228, 0.6149], ["Ca", 0.4623, 0.2728, 0.7563], ["O", 0.9188, 0.1678, 0.0986], ["Ca", 0.8343, 0.6361, 0.533], ["Ca", 0.4788, 0.3601, 0.2094], ["O", 0.6262, 0.3484, 0.7708], ["O", 0.4423, 0.6822, 0.9862], ["Y", 0.4553, 0.0782, 0.1288], ["O", 0.731, 0.1627, 0.945], ["O", 0.8899, 0.0093, 0.3482], ["O", 0.895, 0.8646, 0.8288], ["Y", 0.1281, 0.4455, 0.1634], ["Ca", 0.5836, 0.7363, 0.5392], ["O", 0.6617, 0.5659, 0.4861], ["N", 0.1897, 0.5575, 0.3836], ["Ca", 0.2047, 0.9439, 0.1561], ["N", 0.1779, 0.9601, 0.7132], ["Ca", 0.2364, 0.2036, 0.2608], ["O", 0.7834, 0.2236, 0.2983], ["O", 0.571, 0.7868, 0.3545], ["O", 0.0656, 0.3584, 0.0154], ["O", 0.0296, 0.7343, 0.5346], ["O", 0.1994, 0.2233, 0.8491], ["Ca", 0.8786, 0.6842, 0.8433], ["Ca", 0.0942, 0.1625, 0.0366], ["Ca", 0.4968, 0.7287, 0.8085], ["Ca", 0.0435, 0.6082, 0.6739], ["O", 0.7567, 0.4472, 0.9935], ["Ca", 0.3288, 0.2902, 0.9819], ["O", 0.996, 0.5609, 0.1808], ["Y", 0.6135, 0.1834, 0.3438], ["O", 0.8861, 0.6965, 0.0255], ["O", 0.7558, 0.2944, 0.5626], ["Y", 0.1093, 0.3729, 0.8407], ["Y", 0.1033, 0.3937, 0.4491], ["Ca", 0.0574, 0.1206, 0.7411], ["O", 0.6739, 0.0492, 0.4519], ["Ca", 0.7532, 0.2129, 0.7536], ["N", 0.566, 0.9482, 0.0617], ["O", 0.0489, 0.0336, 0.9152]]}, "run_times": ["r²SCAN and HSE06 on the channel's crystal in our DFT code (4 atoms): 11 s on 16 vCPUs (Intel Xeon).", "melt, quench and vibrations of the glass with PET-MAD, 6 runs (108 atoms): 2,046 to 4,787 s each on 4 vCPUs (AMD EPYC).", "r²SCAN relaxation of the glass in our DFT code, 6 runs (108 atoms): 193 to 735 s each on 16 vCPUs (Intel Xeon).", "levels of the glass in our DFT code, once with HSE06 and twice with dielectric-dependent PBE0, 6 runs (108 atoms): 384 to 557 s each on 16 vCPUs (Intel Xeon).", "melt and quench of the insulator on the channel with PET-MAD, 10 runs (291 atoms): 634 to 2,072 s each on 16 vCPUs (AMD EPYC, Intel Xeon).", "r²SCAN relaxation of the stack in our DFT code, 10 runs (381 atoms): 616 to 2,050 s each on 16 vCPUs (AMD EPYC, Intel Xeon)."]}